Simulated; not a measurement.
{"formula": "InAs", "space_group": "F-43m", "property": "the electronic and static permittivities, Born charges and optical vibrations at Γ", "method": {"name": "the dielectric response, starting from the crystal as relaxed in r²SCAN+D3", "program": "our DFT code", "as_run": ["Our DFT code calculated the response to a field and the vibrations at Γ by perturbation theory in r²SCAN+D3, for the relaxed crystal. The k-mesh may be coarse for the vibrations. It wasn't refined further, since a small error in their forces would change the static permittivity by under 4%."], "in_general": "Perturbation theory gives the electronic permittivity and, except in most magnets, the Born charges. Where it can't take the ground state's functional, another stands in. Harmonic vibrations give the ions' part. Against measurements, r²SCAN's electronic permittivity was typically 5% off (HSE06's 2%), at worst 31% high or 66% low, and the top frequency 3%. Across 120 crystals, r²SCAN's static permittivity was typically 4% off below 20, and 21% above. Our DFT code gives the electrons' response and force constants. A repeat uses VASP. Our own scripts take slopes where runs give only forces or Berry phases, impose symmetry and sum rules, find the modes, and apply Gonze and Lee's formulas.", "caveats": ["In our tests r²SCAN's ε∞ was 7% above measurement in GaAs, but 29% in Cu₂O, whose band edge has d states."]}, "caution": "Some of these results are doubtful; see the notes after them.", "structure": {"cell": {"a": 6.08}, "sites": [["In", "4a", 0, 0, 0], ["As", "4c", 0.25, 0.25, 0.25]], "relaxed_in": "r²SCAN+D3", "starting_structure": "a measured one from the Crystallography Open Database"}, "values": {"electronic_permittivity": null, "static_permittivity": null, "refractive_index": null, "birefringence": null, "lowest_optical_vibration_at_Γ_in_cm⁻¹": null, "highest_vibration_at_Γ_without_the_longitudinal_shift_in_cm⁻¹": null, "highest_vibration_at_Γ_with_the_longitudinal_shift_in_cm⁻¹": null}, "notes_on_the_results": {"notes": ["Our DFT code calculated the response to a field and the vibrations at Γ by perturbation theory in r²SCAN+D3, for the relaxed crystal. The k-mesh may be coarse for the vibrations. It wasn't refined further, since a small error in their forces would change the static permittivity by under 4%.", "This tool's values are printed only as calculated, and are too unsure to count as results. In r²SCAN+D3 the least direct gap is only 0.16 eV, which is under the limit that we set for relying on the response to a field.", "Electronic permittivity ε∞, with the ions held: 13.71. Well below the gap and above the vibrations, the mean gives a refractive index of 3.703. In r²SCAN+D3, whose gaps are usually too narrow, the least direct gap is only 0.16 eV, so the index and the figures that follow from it may be too large. In our tests r²SCAN's ε∞ was 7% above measurement in GaAs, but 29% in Cu₂O, whose band edge has d states.", "Born charges in e, as means over directions: In +2.59, As −2.59.", "Static permittivity, with the ions free and the cell held: 16.5. The ions' part comes from the vibration at 214 cm⁻¹, whose kinetic energy is 61% As and 39% In.", "Optical vibrations at Γ, without the longitudinal shift, in cm⁻¹: 214* (×3). Those marked * are infrared-active. With the field that a long polar wave brings, the highest frequency in any direction is 235 cm⁻¹."], "on_the_method": {"caveats": ["This tool's values are printed only as calculated, and are too unsure to count as results.", "In r²SCAN+D3, whose gaps are usually too narrow, the least direct gap is only 0.16 eV, so the index and the figures that follow from it may be too large."]}}, "run_times": {"this_calculation": ["Our DFT code, r²SCAN+D3 DFPT Γ-point phonons, permittivity and Born charges with their ground state (2 atoms, 9×9×9 k-mesh, 12×12×12 non-uniform k-mesh for the field's response in a reduced basis): 80 s on 4 vCPUs (Intel Xeon)."]}}